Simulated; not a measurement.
{"formula": "MnCo2Ga8", "space_group": "Cmmm", "property": "dilute substitutional solute", "of": {"solute": "Ca"}, "method": {"name": "r²SCAN supercell, relaxed in a fixed cell and corrected for its strain", "program": "dft", "known_error": "In pure non-magnetic metals, plain r²SCAN missed 22 measured heats of solution by 0.13 eV on average and up to 0.5, 32 changes of volume by 0.6 Å³ and up to 3.8, with transition metals' the worst, and 18 bindings with a vacancy by 0.07 eV and up to 0.2, and all three heats at saturation were 0.3 to 0.7 eV too high; no compound was checked; no magnet was checked in this functional."}, "notes": ["One atom of Ca took the place of one of Ga or Co or Mn in an antiferromagnetic supercell of 88 atoms that repeats every 10.6 Å, and the atoms were relaxed in the fixed cell. Each of six unlike sites was calculated.", "An element's sites are numbered in the order in which the structure lists them.", "The remaining notes are on the crystal's structure and ground state.", "r²SCAN puts the magnetic metals Cr, Fe and Co too low in energy beside many of their compounds, so one that has been made can seem unstable, most of all where that element is among its competing phases.", "r²SCAN can give a metal moments that are too large, or that the real one lacks, and can choose the wrong order."], "caution": "Some of these results are doubtful; see the notes after them.", "values": {"heat_of_solution_from_its_element_eV": null, "heat_of_solution_at_saturation_eV": null, "change_of_volume_Å3_per_solute_atom": null}, "structure": {"cell": {"a": 8.168, "b": 10.494, "c": 4.155}, "sites": [["Mn", "2a", 0, 0, 0], ["Co", "4i", 0, 0.2449, 0], ["Ga", "4j", 0, 0.132, 0.5], ["Ga", "4j", 0, 0.3815, 0.5], ["Ga", "8p", 0.236, 0.3756, 0]], "relaxed_in": "r²SCAN", "starting_structure": "a calculated one from the Alexandria database"}, "ground_state": {"method": "r²SCAN", "program": "dft", "energy_above_hull_meV_per_atom": 38, "magnetic_order": "antiferromagnetic", "kind_of_order_is_decided_in_this_method": false}, "notes_on_the_results": {"notes": ["With the Ca on Co, a check fails. It changes the moments of atoms over 5.1 Å away by up to 0.4 μB, so the supercell has left the crystal's magnetic state. So the numbers below are only as calculated, and none counts as a value.", "Its heat of solution on Ga2 is −0.05 eV, counted from fcc Ca (space group Fm-3m), so dissolving it gives off heat. By these energies the host lies above a mixture of other phases, and so can't grow in equilibrium. The conditions that those would set stand in for its growth, with a chemical potential, counted from the element at 0 K, of −0.08 eV for Ga. The heat would be −0.01 eV on Co, 0.35 eV on Ga1, 0.42 eV on Ga3, 0.46 eV on Ga3 and 2.18 eV on Mn. At saturation the heat on Ga2 is 1.75 eV, with chemical potentials, counted from the elements at 0 K, of −1.81 eV for Ca and −0.08 eV for Ga, in equilibrium with solid MnGa from the Materials Project, solid MnGa₄ from the Materials Project and solid CaGa₄ from the Materials Project. The higher the heat at saturation, the less dissolves. The host lies 38 meV per atom above its competing phases of other formulas, and is taken as level with them for the chemical potentials, which is a convention: setting them by the host and some of those phases could move a heat by many times that much.", "With the Ca on Ga2, relaxing moves the nearest atoms: 6 Ga by between 0.14 Å inwards and 0.61 Å outwards; 2 Co by 0.14 Å outwards. The Ca ends 1.33 Å off the site, and as nearest neighbours has 9 Ga at 2.89 to 3.40 Å and 2 Co at 2.99 Å. By the cell's stress and the host's bulk modulus, each atom of Ca would swell the crystal by 7.4 Å³, or 46% of a mean atom's volume. The Ca itself has next to no moment. The cell has a net moment of 0.38 μB.", "On Ga1 the Ca would change the volume by +6.2 Å³, ends 1.55 Å off the site, and has 10 Ga at 2.84 to 3.41 Å, 2 Co at 2.96 Å and 2 Mn at 2.97 Å. On Ga3 it would change the volume by +14.2 Å³, ends 0.52 Å off the site, and has 1 Co at 2.53 Å, 4 Ga at 2.70 to 2.97 Å and 1 Mn at 2.86 Å. On Ga3 it would change the volume by +14.3 Å³, ends 0.52 Å off the site, and has 1 Co at 2.51 Å, 4 Ga at 2.70 to 2.97 Å and 1 Mn at 2.86 Å. On Mn it would change the volume by +24.9 Å³, and has 2 Co at 2.66 Å and 8 Ga at 2.68 Å.", "No site between the atoms was calculated. Each cell was relaxed again after the Ca had been pushed 0.3 Å off its place, so that no symmetry could hold it. That lowered the cell's energy by 2.72 eV for the lone Ca on Co, and the results above are for that form. A lower form may still have been missed. Zero-point motion and the entropy of vibrations are left out.", "The remaining notes are on the crystal's structure and ground state.", "The magnetic order is undecided, since the lowest states are too close to rank with confidence.", "In its magnetic order, a distortion shifts atoms by up to 0.02 Å, which is averaged out in the structure that is given."]}, "run_times": {"this_property": ["Choice of a supercell: 2 s on 16 vCPUs (Intel Xeon).", "r²SCAN single point, 9 runs (spin-polarised): from 39 s (22 atoms, 480 k-points) to 13 min (88 atoms, 120 k-points) on 16 vCPUs (AMD EPYC), summing to 63 min.", "r²SCAN single point (88 atoms, 120 k-points, spin-polarised): 18 min on 32 vCPUs (Intel Xeon).", "r²SCAN relaxation in a fixed cell, 19 runs (88 atoms, 12 k-points, spin-polarised): from 77 s (4 steps) to 13 min (23 steps) on 16 vCPUs, summing to 85 min.", "Together these used 49 vCPU-hours.", "Its runs, timed or not, include those on the perfect crystal, but not any shared ones behind its elements' energies and its competing phases."]}}